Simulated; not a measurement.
{"series": "added HCl, on Ge(100)-(2×1), with one H on each dimer atom", "what_changes": "the coverage", "about": "These values are gathered from the members' own records, and the series may have further members that aren't given here. A pair of members is compared in the methods that have both. The methods disagree on it if two put it in opposite orders, each by more than any stated margin, and it's otherwise too close to tell if one is within that margin. Signs are counted likewise. A percentage is null where the mean size is within the margin. Agreement between methods doesn't show that they're right.", "quantities": [{"quantity": "the mean energy of HCl(g) → HCl(surface, split or whole), in eV", "methods_and_checks": ["r²SCAN+rVV10, on the lowest structures that a search on learned potentials and DFT's relaxations found. A mean or a change counts from the starting surface. RPBE, rev-vdW-DF2 and HSE06 are single points on the r²SCAN+rVV10 structures and lattice, and of those only rev-vdW-DF2 has dispersion. The cell keeps the untreated lattice, so a modified layer can be strained. Energies have no zero-point, thermal or spin–orbit terms, and none is a barrier. Against measurements, r²SCAN+rVV10 overbound atoms on metals by a mean 12% of their bonds (28% for halogens), where RPBE erred by 5%, and its shifts of levels were off by 38%. Both missed our marks. No binding energy was checked on a semiconductor."], "members": [{"member": "0.8 per nm², or 1/8 for each (1×1) cell of the unreconstructed face", "note": "Back bonds broken in the cell: 1. Added atoms that lie beneath a neighbour: 0. Still whole: 0 of the 1 HCl.", "r²SCAN+rVV10": -0.69, "RPBE": -0.22, "rev-vdW-DF2": -0.6, "HSE06": -0.42}, {"member": "1.6 per nm², or 1/4 for each (1×1) cell of the unreconstructed face", "note": "Back bonds broken in the cell: 2. Added atoms that lie beneath a neighbour: 0. Still whole: 0 of the 2 HCl.", "r²SCAN+rVV10": -0.7, "RPBE": -0.26, "rev-vdW-DF2": -0.64, "HSE06": -0.43}, {"member": "2.3 per nm², or 3/8 for each (1×1) cell of the unreconstructed face", "note": "Back bonds broken in the cell: 5. Added atoms that lie beneath a neighbour: 0. Atoms other than H, N, O, S and halogens that lie over 1.2 Å from the starting places that they best match: 3 Ge (up to 5.5 Å; 1 lifted by over 1.5 Å, and at most 1.6). Still whole: 0 of the 3 HCl. New bonds among the surface's own atoms: 2 Ge–Ge.", "r²SCAN+rVV10": -0.62, "RPBE": -0.14, "rev-vdW-DF2": -0.53, "HSE06": -0.36}, {"member": "3.1 per nm², or 1/2 for each (1×1) cell of the unreconstructed face", "note": "Back bonds broken in the cell: 4. Added atoms that lie beneath a neighbour: 0. Atoms other than H, N, O, S and halogens that lie over 1.2 Å from the starting places that they best match: 1 Ge (up to 4.3 Å; 1 lifted by over 1.5 Å, and at most 2.3). Still whole: 0 of the 4 HCl.", "r²SCAN+rVV10": -0.54, "RPBE": -0.09, "rev-vdW-DF2": -0.44, "HSE06": -0.3}, {"member": "4.7 per nm², or 3/4 for each (1×1) cell of the unreconstructed face", "note": "Back bonds broken in the cell: 7. Added atoms that lie beneath a neighbour: 0. Atoms other than H, N, O, S and halogens that lie over 1.2 Å from the starting places that they best match: 3 Ge (up to 3.6 Å; 2 lifted by over 1.5 Å, and at most 2.2). Still whole: 0 of the 6 HCl. New bonds among the surface's own atoms: 1 Ge–Ge.", "r²SCAN+rVV10": -0.5, "RPBE": -0.13, "rev-vdW-DF2": -0.42, "HSE06": -0.28}], "agreement": {"margin": 0.03, "all methods": {"on_each_member's_sign": {"agree": 5, "disagree": 0}, "on_each_pair's_order": {"agree": 7, "disagree": 1, "too_close_to_tell": 2}}, "RPBE against r²SCAN+rVV10": {"on_each_member's_sign": {"agree": 5, "disagree": 0}, "on_each_pair's_order": {"agree": 7, "disagree": 1, "too_close_to_tell": 2}, "mean_difference": 0.442, "mean_absolute_difference_as_percent_of_the_mean_size": 72.5, "mean_absolute_difference_in_changes_between_members_as_percent_of_their_mean_size": 45.5}, "rev-vdW-DF2 against r²SCAN+rVV10": {"on_each_member's_sign": {"agree": 5, "disagree": 0}, "on_each_pair's_order": {"agree": 8, "disagree": 0, "too_close_to_tell": 2}, "mean_difference": 0.084, "mean_absolute_difference_as_percent_of_the_mean_size": 13.8, "mean_absolute_difference_in_changes_between_members_as_percent_of_their_mean_size": 16.4}, "HSE06 against r²SCAN+rVV10": {"on_each_member's_sign": {"agree": 5, "disagree": 0}, "on_each_pair's_order": {"agree": 8, "disagree": 0, "too_close_to_tell": 2}, "mean_difference": 0.252, "mean_absolute_difference_as_percent_of_the_mean_size": 41.3, "mean_absolute_difference_in_changes_between_members_as_percent_of_their_mean_size": 23.6}}}, {"quantity": "the rise of the vacuum level over the slab's inside, in eV", "methods_and_checks": ["r²SCAN+rVV10, on the lowest structures that a search on learned potentials and DFT's relaxations found. A mean or a change counts from the starting surface. RPBE, rev-vdW-DF2 and HSE06 are single points on the r²SCAN+rVV10 structures and lattice, and of those only rev-vdW-DF2 has dispersion. The cell keeps the untreated lattice, so a modified layer can be strained. Energies have no zero-point, thermal or spin–orbit terms, and none is a barrier. Against measurements, r²SCAN+rVV10 overbound atoms on metals by a mean 12% of their bonds (28% for halogens), where RPBE erred by 5%, and its shifts of levels were off by 38%. Both missed our marks. No binding energy was checked on a semiconductor. A rebuilt layer's shift of levels depends on the structure that its search ended in, which all the methods share. In 76 such layers a second search moved it by a mean 22% (0.24 eV) in r²SCAN+rVV10, and by up to 2 eV, with a change of sign. It moved 78 plain overlayers' shifts by a mean 4%, and seven of those by 0.05 to 0.5 eV."], "members": [{"member": "0.8 per nm², or 1/8 for each (1×1) cell of the unreconstructed face", "r²SCAN+rVV10": 0.3, "RPBE": 0.29, "rev-vdW-DF2": 0.29, "HSE06": 0.32}, {"member": "1.6 per nm², or 1/4 for each (1×1) cell of the unreconstructed face", "r²SCAN+rVV10": 0.57, "RPBE": 0.54, "rev-vdW-DF2": 0.54, "HSE06": 0.6}, {"member": "2.3 per nm², or 3/8 for each (1×1) cell of the unreconstructed face", "r²SCAN+rVV10": 0.63, "RPBE": 0.59, "rev-vdW-DF2": 0.59, "HSE06": 0.67}, {"member": "3.1 per nm², or 1/2 for each (1×1) cell of the unreconstructed face", "r²SCAN+rVV10": 0.84, "RPBE": 0.82, "rev-vdW-DF2": 0.82, "HSE06": 0.87}, {"member": "4.7 per nm², or 3/4 for each (1×1) cell of the unreconstructed face", "r²SCAN+rVV10": 1.04, "RPBE": 1.02, "rev-vdW-DF2": 1.02, "HSE06": 1.07}], "agreement": {"margin": 0.03, "all methods": {"on_each_member's_sign": {"agree": 5, "disagree": 0}, "on_each_pair's_order": {"agree": 10, "disagree": 0}}, "RPBE against r²SCAN+rVV10": {"on_each_member's_sign": {"agree": 5, "disagree": 0}, "on_each_pair's_order": {"agree": 10, "disagree": 0}, "mean_difference": -0.024, "mean_absolute_difference_as_percent_of_the_mean_size": 3.6, "mean_absolute_difference_in_changes_between_members_as_percent_of_their_mean_size": 4.0}, "rev-vdW-DF2 against r²SCAN+rVV10": {"on_each_member's_sign": {"agree": 5, "disagree": 0}, "on_each_pair's_order": {"agree": 10, "disagree": 0}, "mean_difference": -0.024, "mean_absolute_difference_as_percent_of_the_mean_size": 3.6, "mean_absolute_difference_in_changes_between_members_as_percent_of_their_mean_size": 4.0}, "HSE06 against r²SCAN+rVV10": {"on_each_member's_sign": {"agree": 5, "disagree": 0}, "on_each_pair's_order": {"agree": 10, "disagree": 0}, "mean_difference": 0.03, "mean_absolute_difference_as_percent_of_the_mean_size": 4.4, "mean_absolute_difference_in_changes_between_members_as_percent_of_their_mean_size": 2.3}}}, {"quantity": "the energy to take off GeH₂(g), in eV", "methods_and_checks": ["r²SCAN+rVV10. Each value is one local removal from the lowest structure that a search found, with ligands from within 5 Å. What stays behind was only relaxed, so a value is an upper bound, and can jump by several eV between members with the atom that was within reach and how well its hole heals. All the methods share those structures, so their agreement doesn't make such a jump a trend in etching. None has been checked against a measurement. RPBE, rev-vdW-DF2 and HSE06 are single points on the r²SCAN+rVV10 structures and lattice, and of those only rev-vdW-DF2 has dispersion. The cell keeps the untreated lattice, so a modified layer can be strained. Energies have no zero-point, thermal or spin–orbit terms, and none is a barrier."], "members": [{"member": "0.8 per nm², or 1/8 for each (1×1) cell of the unreconstructed face", "note": "Bonds cut: 2 Ge–Ge. It had 2 of its 2 ligands already.", "r²SCAN+rVV10": 3.99, "RPBE": 2.63, "rev-vdW-DF2": 3.25, "HSE06": 3.7}, {"member": "1.6 per nm², or 1/4 for each (1×1) cell of the unreconstructed face", "note": "Bonds cut: 2 Ge–Ge. It had 2 of its 2 ligands already.", "r²SCAN+rVV10": 3.99, "RPBE": 2.67, "rev-vdW-DF2": 3.28, "HSE06": 3.69}, {"member": "2.3 per nm², or 3/8 for each (1×1) cell of the unreconstructed face", "note": "Bonds cut: 2 Ge–Ge. It had 2 of its 2 ligands already.", "r²SCAN+rVV10": 2.73, "RPBE": 1.8, "rev-vdW-DF2": 2.4, "HSE06": 2.32}], "agreement": {"margin": 0.03, "all methods": {"on_each_member's_sign": {"agree": 3, "disagree": 0}, "on_each_pair's_order": {"agree": 2, "disagree": 0, "too_close_to_tell": 1}}, "RPBE against r²SCAN+rVV10": {"on_each_member's_sign": {"agree": 3, "disagree": 0}, "on_each_pair's_order": {"agree": 2, "disagree": 0, "too_close_to_tell": 1}, "mean_difference": -1.2, "mean_absolute_difference_as_percent_of_the_mean_size": 33.7, "mean_absolute_difference_in_changes_between_members_as_percent_of_their_mean_size": 34.1}, "rev-vdW-DF2 against r²SCAN+rVV10": {"on_each_member's_sign": {"agree": 3, "disagree": 0}, "on_each_pair's_order": {"agree": 2, "disagree": 0, "too_close_to_tell": 1}, "mean_difference": -0.593, "mean_absolute_difference_as_percent_of_the_mean_size": 16.6, "mean_absolute_difference_in_changes_between_members_as_percent_of_their_mean_size": 32.5}, "HSE06 against r²SCAN+rVV10": {"on_each_member's_sign": {"agree": 3, "disagree": 0}, "on_each_pair's_order": {"agree": 2, "disagree": 0, "too_close_to_tell": 1}, "mean_difference": -0.333, "mean_absolute_difference_as_percent_of_the_mean_size": 9.3, "mean_absolute_difference_in_changes_between_members_as_percent_of_their_mean_size": 9.5}}}, {"quantity": "the energy to take off GeCl₂(g), in eV", "methods_and_checks": ["r²SCAN+rVV10. Each value is one local removal from the lowest structure that a search found, with ligands from within 5 Å. What stays behind was only relaxed, so a value is an upper bound, and can jump by several eV between members with the atom that was within reach and how well its hole heals. All the methods share those structures, so their agreement doesn't make such a jump a trend in etching. None has been checked against a measurement. RPBE, rev-vdW-DF2 and HSE06 are single points on the r²SCAN+rVV10 structures and lattice, and of those only rev-vdW-DF2 has dispersion. The cell keeps the untreated lattice, so a modified layer can be strained. Energies have no zero-point, thermal or spin–orbit terms, and none is a barrier."], "members": [{"member": "1.6 per nm², or 1/4 for each (1×1) cell of the unreconstructed face", "note": "Bonds cut: 3 Ge–Ge, 1 Ge–H and 2 Ge–Cl. It had none of its 2 ligands, and took 2 from other atoms. With the rest in its lowest known form it would be 2.79 eV in r²SCAN+rVV10.", "r²SCAN+rVV10": 3.64, "RPBE": 2.06, "rev-vdW-DF2": 2.78, "HSE06": 3.2}, {"member": "2.3 per nm², or 3/8 for each (1×1) cell of the unreconstructed face", "note": "Bonds cut: 2 Ge–Ge, 2 Ge–H and 2 Ge–Cl. It had none of its 2 ligands, and took 2 from other atoms.", "r²SCAN+rVV10": 2.75, "RPBE": 1.31, "rev-vdW-DF2": 2.09, "HSE06": 2.23}, {"member": "3.1 per nm², or 1/2 for each (1×1) cell of the unreconstructed face", "note": "Bonds cut: 1 Ge–Cl and 1 Ge–Ge. It had 2 of its 2 ligands already.", "r²SCAN+rVV10": 1.2, "RPBE": 0.33, "rev-vdW-DF2": 0.89, "HSE06": 0.78}, {"member": "4.7 per nm², or 3/4 for each (1×1) cell of the unreconstructed face", "note": "Bonds cut: 1 Ge–Ge and 1 Ge–Cl. It had 2 of its 2 ligands already.", "r²SCAN+rVV10": 1.05, "RPBE": 0.18, "rev-vdW-DF2": 0.73, "HSE06": 0.63}], "agreement": {"margin": 0.03, "all methods": {"on_each_member's_sign": {"agree": 4, "disagree": 0}, "on_each_pair's_order": {"agree": 6, "disagree": 0}}, "RPBE against r²SCAN+rVV10": {"on_each_member's_sign": {"agree": 4, "disagree": 0}, "on_each_pair's_order": {"agree": 6, "disagree": 0}, "mean_difference": -1.19, "mean_absolute_difference_as_percent_of_the_mean_size": 55.1, "mean_absolute_difference_in_changes_between_members_as_percent_of_their_mean_size": 29.0}, "rev-vdW-DF2 against r²SCAN+rVV10": {"on_each_member's_sign": {"agree": 4, "disagree": 0}, "on_each_pair's_order": {"agree": 6, "disagree": 0}, "mean_difference": -0.538, "mean_absolute_difference_as_percent_of_the_mean_size": 24.9, "mean_absolute_difference_in_changes_between_members_as_percent_of_their_mean_size": 21.4}, "HSE06 against r²SCAN+rVV10": {"on_each_member's_sign": {"agree": 4, "disagree": 0}, "on_each_pair's_order": {"agree": 6, "disagree": 0}, "mean_difference": -0.45, "mean_absolute_difference_as_percent_of_the_mean_size": 20.8, "mean_absolute_difference_in_changes_between_members_as_percent_of_their_mean_size": 3.4}}}, {"quantity": "the energy to take off GeCl₃(g), in eV", "methods_and_checks": ["r²SCAN+rVV10. Each value is one local removal from the lowest structure that a search found, with ligands from within 5 Å. What stays behind was only relaxed, so a value is an upper bound, and can jump by several eV between members with the atom that was within reach and how well its hole heals. All the methods share those structures, so their agreement doesn't make such a jump a trend in etching. None has been checked against a measurement. RPBE, rev-vdW-DF2 and HSE06 are single points on the r²SCAN+rVV10 structures and lattice, and of those only rev-vdW-DF2 has dispersion. The cell keeps the untreated lattice, so a modified layer can be strained. Energies have no zero-point, thermal or spin–orbit terms, and none is a barrier."], "members": [{"member": "3.1 per nm², or 1/2 for each (1×1) cell of the unreconstructed face", "note": "Bonds cut: 1 Ge–Ge. It had 3 of its 3 ligands already.", "r²SCAN+rVV10": 2.77, "RPBE": 1.82, "rev-vdW-DF2": 2.6, "HSE06": 2.37}, {"member": "4.7 per nm², or 3/4 for each (1×1) cell of the unreconstructed face", "note": "Bonds cut: 1 Ge–Ge. It had 3 of its 3 ligands already.", "r²SCAN+rVV10": 2.8, "RPBE": 1.87, "rev-vdW-DF2": 2.67, "HSE06": 2.38}], "agreement": {"margin": 0.03, "all methods": {"on_each_member's_sign": {"agree": 2, "disagree": 0}, "on_each_pair's_order": {"agree": 0, "disagree": 0, "too_close_to_tell": 1}}, "RPBE against r²SCAN+rVV10": {"on_each_member's_sign": {"agree": 2, "disagree": 0}, "on_each_pair's_order": {"agree": 0, "disagree": 0, "too_close_to_tell": 1}, "mean_difference": -0.94, "mean_absolute_difference_as_percent_of_the_mean_size": 33.8, "mean_absolute_difference_in_changes_between_members_as_percent_of_their_mean_size": null}, "rev-vdW-DF2 against r²SCAN+rVV10": {"on_each_member's_sign": {"agree": 2, "disagree": 0}, "on_each_pair's_order": {"agree": 0, "disagree": 0, "too_close_to_tell": 1}, "mean_difference": -0.15, "mean_absolute_difference_as_percent_of_the_mean_size": 5.4, "mean_absolute_difference_in_changes_between_members_as_percent_of_their_mean_size": null}, "HSE06 against r²SCAN+rVV10": {"on_each_member's_sign": {"agree": 2, "disagree": 0}, "on_each_pair's_order": {"agree": 0, "disagree": 0, "too_close_to_tell": 1}, "mean_difference": -0.41, "mean_absolute_difference_as_percent_of_the_mean_size": 14.7, "mean_absolute_difference_in_changes_between_members_as_percent_of_their_mean_size": null}}}]}